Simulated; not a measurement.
{"formula": "LuSCl", "space_group": "Pmmn", "property": "effective masses", "method": {"name": "r²SCAN+rVV10 without spin–orbit coupling or phonons, as the bare bands' conductivity masses, averaged over each edge's carriers at 300 K", "program": "The DFT code and BoltzTraP2 26.3.1", "known_error": "In our tests against HSE06 with spin–orbit coupling, r²SCAN's mean masses were 8% off for the electrons of 12 semiconductors and 13% off for the holes of nine, which were mostly too light."}, "notes": ["The layers lie in the ab plane.", "A carrier's mass is the harmonic mean over directions.", "The distance to the next band is the least at one k-point, among the states within 0.1 eV of the edge.", "Values are capped at 50 mₑ. A heavier mass is only rough, and the interpolation's noise can make it far too light.", "The remaining notes are on the crystal's structure and ground state.", "The gap in r²SCAN+rVV10 is typically 20 to 30% too narrow, by our tests."], "caution": "The crystal's structure or ground state is in some doubt; see the notes after the results.", "structure": {"origin_choice": 2, "cell": {"a": 3.858, "b": 5.252, "c": 7.427}, "sites": [["Lu", "2a", 0.25, 0.25, 0.1488], ["S", "2b", 0.25, 0.75, 0.1018], ["Cl", "2b", 0.25, 0.75, 0.6171]], "relaxed_in": "r²SCAN+rVV10", "starting_structure": "a calculated one, made by putting other elements into a structure from the Materials Project or the Crystallography Open Database and relaxing it with the learned potential PET-OMat"}, "values": {"electron_mass_mₑ": 0.73, "electron_masses_by_direction_mₑ": {"along a": 0.44, "along c": 0.89, "along b": 1.4}, "electron_mass_within_layers_mₑ": 0.67, "electron_density_of_states_mass_mₑ": 0.88, "effective_density_of_conduction_states_at_300_K_per_cm3": 2.1e+19, "conduction_bottom_at": "Γ", "distance_to_the_next_conduction_band_eV": 0.08, "hole_mass_mₑ": 0.85, "hole_masses_by_direction_mₑ": {"along a": 0.55, "along b": 0.59, "along c": "over 50"}, "hole_mass_within_layers_mₑ": 0.57, "hole_density_of_states_mass_mₑ": 2.4, "effective_density_of_valence_states_at_300_K_per_cm3": 9e+19, "valence_top_at": "Γ", "distance_to_the_next_valence_band_eV": 0.0}, "ground_state": {"method": "r²SCAN+rVV10", "program": "dft", "energy_above_hull_meV_per_atom": 0, "magnetic_order": "none"}, "notes_on_the_results": {"notes": ["Holes, whose edge lies at Γ: 0.55 mₑ along a, 0.59 along b and 1200 along c, with a harmonic mean of 0.85. Within the layers the mass runs from 0.55 mₑ along a to 0.59 along b, with a harmonic mean of 0.57. Their density-of-states mass, with all bands and valleys, is 2.35 mₑ. At the edge's own wavevector, the next band lies 0.05 eV lower. Among the states within 0.1 eV of the edge, that vertical distance falls to zero.", "The remaining notes are on the crystal's structure and ground state.", "Learned potentials relaxed some other structures of this formula and put them higher, and DFT didn't calculate them, so one may still be lower."]}, "run_times": {"this_property": ["r²SCAN+rVV10 single point with band energies, 2 runs (6 atoms, 72 k-points): 5 s (bands at 1 k-point) and 9 s (bands at 72 k-points) on 4 vCPUs (AMD EPYC).", "r²SCAN+rVV10 single point with band energies, 5 runs (6 atoms, 72 k-points): from 5 s to 9 s (both of those: bands at 320 k-points) on 16 vCPUs, summing to 34 s.", "BoltzTraP2, band interpolation and Boltzmann transport (6 atoms, 5 bands, 822 irreducible k-points): 41 s on 4 vCPUs (AMD EPYC).", "Together these used 13 vCPU-minutes."]}}